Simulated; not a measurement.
{"material": "Im-3m Nb(111) on P6₃/mmc Ru(0001)", "family": "joints between two conductors", "design": {"substrate": "Ru", "film": "Nb", "fit": 1}, "method": "One abrupt interface between two stoichiometric slabs in vacuum, at 0 K, with the film strained to the substrate. Indices are on the axes of each space group's standard setting. Each crystal was relaxed beforehand in r²SCAN+rVV10 in VASP. The learned potential PET-MAD ranked its faces and endings, and with D3 chose the arrangement, and but for magnetic metals and some other magnets set the film's thinning and inner displacements and each slab's far face, which DFT holds as they are. r²SCAN+rVV10 in our DFT code (PAW, 480 eV, dipole correction) relaxed up to 6 Å on each side of the interface, and the same atoms of each slab alone, for up to three pairs of endings. The values are those of the pair with the highest work of separation less the cost of its two cuts, which is the potential's less what the bare slabs gain in DFT.", "check_against_measurements": {"summary": "The works were compared with published values for 30 pairs. The 6 pairs of solid elements, whose values rest on estimated surface energies, were 0.27 J/m² off (root mean square), but the 24 of a metal on a carbide, nitride or boride, mostly measured as liquid drops and then raised by 28% (the median by which the solid metals' calculated surface energies exceed their liquids' measured surface tensions), were 1.3 J/m² too high on average, and their differences hardly beat predicting none (1.15 against 1.26 J/m²). The work functions of 41 faces, nearly all of elements, were 0.31 eV off, and 0.11 eV too low on average. Works between other compounds, and the distance, are unchecked. About a fifth of the library was added after this comparison: most of its magnets, ordered alloys and semimetals, every crystal of over 24 atoms, and those with Pr, Nd or a noble gas.", "properties": {"work of separation": {"bar": "missed, with an error in a change of 1.18 J/m², against a bar of 0.45 and 1.44 for predicting no change", "least_change_taken_as_resolved": "1.45 J/m²"}, "contact potential": {"bar": "missed, with an error in a change of 0.41 eV, against a bar of 0.30 and 0.82 for predicting no change", "least_change_taken_as_resolved": "0.45 eV"}}}, "warnings": ["Nothing tests how far the two crystals would react in time, or whether this interface could be grown. Other faces, endings or oxygen contents can give very different values."], "substrate": {"formula": "Ru", "space_group": "P6_3/mmc", "lattice_lengths_A": [2.699, 2.699, 4.267], "face": "(0001)", "cells_in_the_ending": 1, "outer_planes_before_relaxing": "Ru, Ru at 2.1 Å", "bare_work_function_eV": 5.14}, "film": {"formula": "Nb", "space_group": "Im-3m", "lattice_lengths_A": [3.294, 3.294, 3.294], "face": "(111)", "cells_in_the_ending": 1, "outer_planes_before_relaxing": "Nb, Nb at 1.0 Å, Nb at 1.9 Å, Nb at 2.9 Å", "note": "The lattice lengths are the unstrained crystal's, and the bare levels the strained film's.", "bare_work_function_eV": 3.91}, "fit": "1 cell of Nb(111) on 3 of Ru(0001), with [1-10] along [1-100], in 18.9 Å² and 31 atoms; the film is strained by +0.4% and +0.4% in the plane and −0.5% along its normal", "values": {"work_of_separation_J_per_m2": 4.6, "shortest_distance_across_A": 2.5, "contact_potential_eV": -1.24}, "standard_errors": {}, "definitions": {"work_of_separation_J_per_m2": "The energy to part the interface into two relaxed slabs, with the film still strained.", "shortest_distance_across_A": "The shortest distance between an atom of the substrate and one of the film.", "contact_potential_eV": "The film's work function less the substrate's, on the bare faces that join."}, "search": ["the learned potential PET-MAD, with D3's dispersion, relaxed 32 placings, and has a work of separation of 4.94 J/m² for this one", "Ru ends, before relaxing and in one cell of its face, in Ru, Ru at 2.1 Å"], "other_endings": [], "bonding": "shortest distance across 2.50 Å (Nb–Ru, the film's atom first); contacts within 1.17 times their covalent radii and 0.7 Å of both atoms' shortest: Nb–Ru 31.7 per nm² at 2.50–3.00 Å", "structure": {"cell_A": [[0.0, 4.675, 0.0], [-4.049, -2.338, 0.0], [0.0, 0.0, 38.4]], "symbols": "Ru Ru Ru Ru Ru Ru Ru Ru Ru Ru Ru Ru Ru Ru Ru Ru Ru Ru Nb Nb Nb Nb Nb Nb Nb Nb Nb Nb Nb Nb Nb", "substrate_atoms": 18, "positions_from_the_learned_potential_A": [[-2.7, 1.56, 7.58], [-1.35, 0.78, 9.63], [-2.7, 1.56, 11.78], [-1.36, 0.78, 13.9], [-2.7, 1.55, 16.08], [-1.28, 0.75, 18.15], [-4.05, -0.78, 7.58], [-2.7, -1.56, 9.63], [-0.0, 1.56, 11.78], [-2.7, 3.11, 13.9], [-0.0, 1.56, 15.98], [-2.71, -1.48, 18.12], [-1.35, 3.89, 7.58], [-4.05, 0.78, 9.63], [-1.35, 3.89, 11.78], [-4.04, 0.78, 13.9], [-1.35, 3.9, 16.02], [-0.07, 3.07, 18.14], [-2.71, 1.57, 30.82], [-0.01, 1.57, 30.14], [-1.36, -0.77, 29.33], [-2.71, 1.57, 28.27], [-0.01, 1.57, 27.36], [-1.36, -0.77, 26.41], [-2.71, 1.57, 25.47], [-0.01, 1.57, 24.51], [-1.37, -0.77, 23.55], [-2.72, 1.57, 22.72], [-0.02, 1.58, 21.55], [-1.38, -0.75, 20.69], [-2.72, 1.6, 20.07]], "relaxed_positions_A": [[-2.7, 1.56, 7.58], [-1.35, 0.78, 9.63], [-2.7, 1.56, 11.78], [-1.35, 0.78, 13.92], [-2.7, 1.57, 16.05], [-1.21, 0.72, 18.15], [-4.05, -0.78, 7.58], [-2.7, -1.56, 9.63], [-0.0, 1.56, 11.78], [-2.7, 3.12, 13.92], [-0.0, 1.56, 16.0], [-2.7, -1.42, 18.19], [-1.35, 3.89, 7.58], [-4.05, 0.78, 9.63], [-1.35, 3.89, 11.78], [-4.06, 0.78, 13.92], [-1.36, 3.9, 16.04], [-0.11, 3.05, 18.15], [-2.67, 1.58, 30.81], [0.03, 1.57, 30.12], [-1.32, -0.76, 29.32], [-2.67, 1.58, 28.26], [0.02, 1.58, 27.35], [-1.32, -0.76, 26.39], [-2.67, 1.57, 25.46], [0.02, 1.55, 24.51], [-1.33, -0.79, 23.58], [-2.68, 1.53, 22.71], [0.01, 1.52, 21.55], [-1.33, -0.83, 20.72], [-2.68, 1.49, 20.01]], "largest_force_eV_per_A": 0.043}, "run_times": ["structure search with the learned potential PET-MAD and D3 (31 atoms): 52 s on 16 vCPUs (Intel Xeon).", "r²SCAN+rVV10 relaxation of a slab in our DFT code, 3 runs (13 to 31 atoms): 25 to 89 s each on 16 vCPUs (AMD EPYC).", "r²SCAN+rVV10 single point of a slab in our DFT code, 3 runs (13 to 31 atoms): 11 to 85 s each on 16 vCPUs (AMD EPYC)."]}